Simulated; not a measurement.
{"formula": "SrCoO3", "space_group": "Pna2_1", "property": "band gap", "method": {"name": "HSE06, without phonons or spin–orbit coupling", "program": "dft", "known_error": "In our tests on 44 magnetic insulators of 3d metals, HSE06 missed the measured gap, mostly an edge of absorption, by 0.7 eV on average, and was usually too wide."}, "notes": ["Excitations within a partly filled d shell can absorb light far below this gap.", "Coordinates of k are in the reciprocal axes of the conventional cell.", "The remaining notes are on the crystal's structure and ground state.", "r²SCAN+U can choose the wrong magnetic order, or give one to a crystal that really has none.", "With a U, an order of the d orbitals can distort a crystal far more than it really does."], "caution": "The crystal's structure or ground state is in some doubt; see the notes after the results.", "values": {"band_gap_eV": 2.91, "gap_type": "indirect", "valence_top_at": "zone-boundary point k = (0, 0.5, 0)", "conduction_bottom_at": "zone-boundary point k = (0, 0, 0.5)", "least_direct_gap_eV": 2.95, "least_direct_gap_at": "zone-boundary point k = (0, 0.5, 0)", "sizes_of_the_largest_moments_within_atomic_spheres_μB": {"Co": 0.96}}, "measured": ["Measured on SrCoO3 (cubic perovskite, Pm-3m): ordered moment 2.5 μB (single crystal, for Co, high-pressure synthesis)."], "structure": {"cell": {"a": 4.849, "b": 9.239, "c": 5.43}, "sites": [["Sr", "4a", 0.2473, 0.085, 0], ["Co", "4a", 0.098, 0.7496, 0.0015], ["O", "4a", 0.1399, 0.3273, 0.2744], ["O", "4a", 0.1477, 0.0957, 0.5021], ["O", "4a", 0.159, 0.3273, 0.7287]], "relaxed_in": "r²SCAN+U (U = 2.3 eV on Co)", "starting_structure": "a guess, made by putting other elements into another crystal's structure, and relaxing or resizing it with learned potentials"}, "ground_state": {"method": "r²SCAN+U", "program": "dft", "energy_above_hull_meV_per_atom": 1, "band_gap_eV": 1.74, "magnetic_order": "antiferromagnetic", "kind_of_order_is_decided_in_this_method": false}, "notes_on_the_results": {"notes": ["The remaining notes are on the crystal's structure and ground state.", "The crystal's structure is within 0.1 Å of space group Pnma.", "The crystal's relaxation began in space group Pnma with 20 atoms in the primitive cell, and didn't keep that symmetry.", "The pattern of the opposed spins is in doubt, since the order that was lowest in rougher runs seems to lack a change of structure by which the ground state gained."]}, "run_times": {"this_property": ["HSE06 single point with band energies (20 atoms, 36 k-points, bands at 8 k-points, spin-polarised): 3.9 min on 16 vCPUs (AMD EPYC)."]}}